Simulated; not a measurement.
{"material": "amorphous SiO₂/largely crystalline HfO₂ with an oxide layer of 75% Ti and 25% Sn", "family": "dipole layers between amorphous silica and largely crystalline hafnia", "design": {"dopant": "Sn", "codopant": "Ti", "share": 75}, "added_cations_1e14_per_cm2": {"Sn": 1.81, "Ti": 5.44}, "method": "Learned potentials made this structure. NEP89 quenched the two films, and PET-MAD relaxed them, and then, with every mass set to 25 u, melted the middle of the stack at 5000 K, held it at 3200 K for 4.5 ps, cooled it to 1400 K in 9 ps and then to 100 K, and relaxed it. r²SCAN at 500 eV (PAW, Γ point, dipole correction) then relaxed it for up to 12 steps, towards 0.12 eV/Å. Atoms tagged 0 stayed where the potentials put them, and those tagged 2 moved as one body. The undoped stacks' and crystalline oxides' values were calculated beforehand in the DFT code, with the same PAW files. A threshold shift is the vacuum step of a blank, which is the same stack with a layer of HfO₂, less this stack's.", "check_against_measurements": "This method missed its check: for six elements, differences between mean shifts were 0.32 V off, where 0.25 was allowed and predicting no change gives 0.44. That supports a large change's direction, and not its size. The other quantities are unchecked. No measured shift was compared for Sn. Measured with Ti alone, in other stacks: about +0.25 V for 1 nm of its oxide (Maeng et al., Applied Physics Letters 96, 082905, 2010).", "limits": "There is no silicon channel, gate metal or fixed charge, and the layer was put at the interface by hand. The potentials have no explicit long-range electrostatics. PET-MAD's energies favour large dipoles more than r²SCAN's do, so it probably exaggerates differences between layers. The slab's free faces can set its gap. The melt's height is fixed by an assumed volume for each oxide, which the added thickness mostly repeats.", "note": "This is one small glass. Its step scatters from glass to glass by 0.6 to 1.2 V, depending on the layer, so only the mean of many is a prediction. A state's shares are as the DFT code divides it among the atoms, and another division would give other shares.", "zero_of_the_shifts": "The blank only adds HfO₂ to HfO₂, which should shift nothing, yet its vacuum step lies 0.26 ± 0.05 V from that of the stack with no layer, for an unknown cause. So the zero of these shifts is unsure by about that much, and those from the blank were mostly more negative than the measured ones. This layer's mean shift is negative from the blank and positive from the stack with no layer, so the calculation doesn't show which way it moves a threshold.", "threshold_shift_of_all_cells_V": {"mean": -0.15, "standard_error": 0.065, "cells": 123, "mean_from_the_stack_with_no_layer": 0.126}, "r2SCAN": {"vacuum_step_hafnia_less_silica_eV": -1.191, "slab_gap_eV": 2.382, "highest_filled_state_shares": {"Si": 0.0, "O": 0.93, "Hf": 0.06, "Ti": 0.01, "Sn": 0.0}, "lowest_empty_state_shares": {"Si": 0.01, "O": 0.22, "Hf": 0.02, "Ti": 0.73, "Sn": 0.02}, "threshold_shift_V": -0.892, "largest_force_left_eV_per_angstrom": 0.493, "dopants": {"Sn": {"effective_coordination_number": 4.84, "oxygen_bond_angstrom": 1.996, "share_of_its_oxygens_on_Si": 0.7, "share_of_its_oxygens_on_Hf": 0.2}, "Ti": {"effective_coordination_number": 4.38, "oxygen_bond_angstrom": 1.879, "share_of_its_oxygens_on_Si": 0.38, "share_of_its_oxygens_on_Hf": 0.65}}, "Si_O_Si_bridges": 40, "oxygens_on_one_Si": 16, "O_O_bonds": 0}, "structure_from_the_learned_potentials": {"cell_angstrom": [10.5, 10.5, 29.0], "elements": "Si Si Si O O Si O Si O O O O O Si O Si O Si O O O Si O O Si O O O O O Si Si Si O Si Si O Si O O O O Si O Si O O O O O Si Si O O O Si Si O O O Si O O Si O O O O O O O O Hf O O O Hf O O O O O O O O O O O Hf Hf O O O O Hf O Hf Hf Hf Hf Hf O O O O Hf O Hf O Hf Hf O O O O Hf O O Hf O Hf Hf Hf O O Hf Hf O Hf Hf O O O O Hf O O O O O O O O O O Ti Ti O O O O O Sn Ti O O O Ti O O O Sn O O Ti O Ti O", "tags": "100000100111101010100010000011111100110000011010001111111110111101101000122212212212222111111221112121211212122211211122211221112212212111221221111111111111111111111111", "positions_angstrom": [[3.816, 6.377, 11.998], [4.351, 6.326, 8.839], [2.448, 8.462, 7.99], [2.838, 4.144, 6.15], [7.627, 9.33, 5.292], [5.653, 1.527, 7.739], [5.161, 0.778, 9.037], [7.677, 0.293, 5.986], [6.146, 0.677, 6.42], [8.695, 2.549, 11.87], [2.636, 5.408, 12.596], [3.844, 6.304, 10.374], [1.755, 1.967, 15.144], [7.079, 5.138, 6.092], [7.149, 9.064, 10.931], [1.261, 4.443, 6.4], [1.709, 3.478, 10.413], [0.442, 7.311, 6.34], [4.561, 9.64, 10.84], [1.574, 8.473, 6.606], [0.241, 3.421, 5.598], [9.214, 2.897, 5.915], [8.745, 7.48, 12.331], [8.537, 1.519, 5.256], [8.112, 7.9, 5.922], [5.745, 7.101, 8.68], [7.882, 7.853, 7.543], [10.353, 6.924, 7.791], [9.656, 4.046, 10.055], [8.932, 0.302, 12.572], [0.235, 7.405, 9.32], [8.324, 7.96, 10.879], [8.93, 7.448, 13.93], [0.718, 6.04, 10.082], [7.291, 6.694, 8.532], [4.309, 4.074, 6.828], [0.531, 9.782, 15.421], [5.908, 9.754, 11.752], [3.362, 9.729, 8.338], [4.557, 2.524, 7.14], [8.149, 4.062, 5.53], [8.451, 0.153, 7.404], [8.473, 1.536, 8.273], [9.679, 8.374, 10.093], [3.905, 0.02, 9.649], [7.405, 5.312, 7.684], [1.484, 8.409, 9.273], [3.285, 7.091, 7.904], [7.002, 2.208, 8.342], [9.685, 7.836, 5.488], [3.012, 1.654, 14.167], [9.061, 4.142, 11.574], [7.916, 6.658, 9.989], [5.242, 5.94, 12.571], [7.655, 4.837, 11.819], [9.483, 1.203, 11.3], [1.987, 2.054, 11.177], [9.02, 1.075, 9.757], [0.565, 1.312, 11.412], [4.376, 4.826, 8.263], [4.756, 3.685, 15.836], [5.247, 7.943, 15.439], [7.138, 3.133, 14.113], [0.678, 4.467, 9.608], [0.984, 4.418, 8.019], [2.835, 1.08, 10.212], [8.535, 8.922, 14.514], [9.368, 2.627, 7.513], [7.116, 0.643, 14.746], [7.318, 6.586, 5.358], [1.026, 5.926, 5.762], [5.529, 4.662, 5.902], [1.567, 9.642, 19.554], [3.786, 6.352, 21.922], [6.274, 1.106, 23.681], [3.786, 9.851, 21.924], [7.768, 2.271, 16.089], [6.316, 6.352, 21.724], [1.069, 6.348, 21.745], [5.046, 4.854, 20.073], [6.273, 4.603, 23.678], [3.474, 1.098, 23.742], [2.068, 0.993, 19.888], [8.713, 8.1, 23.744], [1.028, 4.598, 23.701], [6.273, 8.108, 23.674], [9.043, 2.845, 21.93], [7.953, 8.077, 16.873], [6.146, 9.66, 19.478], [3.777, 6.467, 19.337], [5.812, 2.931, 16.875], [10.468, 4.446, 20.088], [2.31, 5.095, 19.466], [6.315, 9.859, 21.72], [2.325, 6.349, 23.325], [6.233, 0.862, 12.005], [0.704, 6.33, 19.592], [6.774, 9.212, 15.859], [10.161, 1.097, 22.224], [1.637, 8.43, 16.575], [7.566, 9.85, 23.309], [4.953, 8.048, 20.07], [1.07, 9.85, 21.744], [9.988, 1.875, 19.67], [3.233, 7.043, 17.453], [2.325, 2.847, 23.324], [7.444, 7.942, 19.69], [10.158, 4.596, 22.227], [5.557, 4.988, 15.173], [7.566, 6.35, 23.311], [2.325, 9.849, 23.325], [9.042, 9.848, 21.928], [2.302, 7.72, 19.873], [3.661, 2.894, 18.879], [6.318, 2.848, 21.722], [9.14, 3.784, 18.655], [3.717, 4.659, 16.589], [5.433, 1.04, 19.956], [7.566, 2.846, 23.311], [3.473, 8.099, 23.741], [4.904, 4.601, 22.205], [1.77, 2.901, 19.526], [6.857, 6.054, 19.652], [1.07, 2.843, 21.742], [3.789, 2.85, 21.926], [9.057, 8.165, 18.473], [5.563, 2.867, 19.118], [0.722, 3.046, 17.734], [4.903, 8.103, 22.203], [4.906, 1.101, 22.204], [9.048, 3.76, 16.585], [1.029, 8.1, 23.702], [8.712, 4.596, 23.742], [0.012, 7.193, 14.239], [10.159, 8.099, 22.227], [8.724, 0.373, 16.565], [9.591, 1.952, 14.854], [10.323, 8.127, 20.178], [1.03, 1.101, 23.702], [8.716, 1.096, 23.743], [7.863, 2.109, 18.145], [9.043, 6.349, 21.932], [3.472, 4.601, 23.74], [2.546, 9.569, 17.813], [4.233, 2.6, 14.75], [7.438, 1.505, 13.158], [0.456, 3.063, 15.87], [3.417, 0.06, 14.148], [2.745, 7.778, 15.033], [10.47, 9.842, 18.262], [7.948, 6.307, 14.489], [7.34, 4.105, 19.459], [6.722, 5.095, 13.538], [9.574, 0.028, 14.893], [8.915, 6.016, 18.836], [3.426, 7.881, 12.501], [0.436, 7.258, 17.727], [4.59, 6.392, 16.458], [5.699, 9.116, 13.218], [2.697, 2.176, 12.632], [8.137, 10.126, 19.308], [1.011, 5.638, 13.602], [5.972, 9.909, 17.514], [1.009, 4.614, 15.253], [9.204, 0.737, 18.499], [10.213, 4.582, 12.594], [3.941, 8.756, 14.003], [5.611, 6.281, 17.999]]}, "structure_after_r2SCAN": {"cell_angstrom": [10.5, 10.5, 29.0], "elements": "Si Si Si O O Si O Si O O O O O Si O Si O Si O O O Si O O Si O O O O O Si Si Si O Si Si O Si O O O O Si O Si O O O O O Si Si O O O Si Si O O O Si O O Si O O O O O O O O Hf O O O Hf O O O O O O O O O O O Hf Hf O O O O Hf O Hf Hf Hf Hf Hf O O O O Hf O Hf O Hf Hf O O O O Hf O O Hf O Hf Hf Hf O O Hf Hf O Hf Hf O O O O Hf O O O O O O O O O O Ti Ti O O O O O Sn Ti O O O Ti O O O Sn O O Ti O Ti O", "tags": "100000100111101010100010000011111100110000011010001111111110111101101000122212212212222111111221112121211212122211211122211221112212212111221221111111111111111111111111", "positions_angstrom": [[3.638, 6.242, 11.902], [4.351, 6.326, 8.839], [2.448, 8.462, 7.99], [2.838, 4.144, 6.15], [7.627, 9.33, 5.292], [5.653, 1.527, 7.739], [5.204, 0.729, 9.025], [7.677, 0.293, 5.986], [6.146, 0.677, 6.42], [8.728, 2.5, 11.838], [2.502, 5.293, 12.562], [3.719, 6.194, 10.303], [1.363, 1.674, 14.932], [7.079, 5.138, 6.092], [7.09, 8.833, 11.104], [1.261, 4.443, 6.4], [1.71, 3.467, 10.384], [0.442, 7.311, 6.34], [4.527, 9.559, 10.798], [1.574, 8.473, 6.606], [0.241, 3.421, 5.598], [9.214, 2.897, 5.915], [8.956, 7.296, 12.298], [8.537, 1.519, 5.256], [8.112, 7.9, 5.922], [5.745, 7.101, 8.68], [7.882, 7.853, 7.543], [10.353, 6.924, 7.791], [9.665, 4.045, 10.076], [8.935, 0.187, 12.447], [0.224, 7.408, 9.317], [8.352, 7.841, 10.922], [8.701, 7.294, 13.909], [0.708, 6.05, 10.081], [7.291, 6.694, 8.532], [4.309, 4.074, 6.828], [0.343, 9.522, 15.01], [5.833, 9.635, 11.763], [3.362, 9.729, 8.338], [4.557, 2.524, 7.14], [8.149, 4.062, 5.53], [8.451, 0.153, 7.404], [8.473, 1.536, 8.273], [9.634, 8.362, 10.072], [3.926, 0.006, 9.631], [7.405, 5.312, 7.684], [1.468, 8.418, 9.264], [3.285, 7.091, 7.904], [7.002, 2.208, 8.342], [9.685, 7.836, 5.488], [2.713, 1.41, 14.079], [9.068, 4.124, 11.603], [7.931, 6.587, 9.978], [5.107, 5.942, 12.452], [7.599, 4.736, 11.782], [9.493, 1.153, 11.249], [1.971, 2.03, 11.107], [9.001, 1.039, 9.727], [0.571, 1.251, 11.303], [4.376, 4.826, 8.263], [4.479, 3.416, 15.704], [4.733, 7.768, 15.233], [6.862, 2.993, 13.931], [0.674, 4.476, 9.609], [0.984, 4.418, 8.019], [2.885, 1.101, 10.164], [8.291, 8.833, 14.29], [9.368, 2.627, 7.513], [6.91, 0.495, 14.556], [7.318, 6.586, 5.358], [1.026, 5.926, 5.762], [5.529, 4.662, 5.902], [1.225, 9.419, 19.229], [3.414, 6.069, 21.567], [5.901, 0.822, 23.326], [3.414, 9.568, 21.569], [7.521, 2.032, 15.907], [5.944, 6.069, 21.369], [0.696, 6.065, 21.39], [4.649, 4.615, 19.74], [5.9, 4.32, 23.324], [3.102, 0.815, 23.387], [1.998, 0.681, 19.539], [8.341, 7.817, 23.39], [0.656, 4.315, 23.346], [5.901, 7.825, 23.319], [8.671, 2.562, 21.575], [7.554, 7.907, 16.529], [5.814, 9.425, 19.106], [3.368, 6.189, 19.022], [5.602, 2.745, 16.728], [10.04, 4.147, 19.71], [1.914, 4.81, 19.173], [5.943, 9.576, 21.365], [1.953, 6.066, 22.97], [6.238, 0.719, 11.9], [0.333, 6.08, 19.284], [6.386, 9.013, 15.468], [9.788, 0.814, 21.87], [1.204, 8.099, 16.281], [7.194, 9.567, 22.954], [4.618, 7.757, 19.698], [0.698, 9.567, 21.389], [9.97, 1.021, 19.704], [2.768, 6.71, 17.134], [1.953, 2.564, 22.97], [7.096, 7.755, 19.375], [9.786, 4.314, 21.872], [5.175, 4.72, 14.927], [7.194, 6.066, 22.957], [1.953, 9.566, 22.97], [8.67, 9.565, 21.573], [1.921, 7.468, 19.555], [3.309, 2.656, 18.558], [5.946, 2.565, 21.367], [8.719, 3.833, 18.201], [3.398, 4.358, 16.426], [5.091, 0.769, 19.627], [7.194, 2.563, 22.956], [3.101, 7.816, 23.386], [4.532, 4.318, 21.85], [1.428, 2.539, 19.267], [6.432, 5.888, 19.319], [0.698, 2.56, 21.388], [3.416, 2.567, 21.571], [8.686, 7.982, 18.111], [5.182, 2.647, 18.909], [0.156, 2.592, 17.552], [4.531, 7.82, 21.848], [4.533, 0.818, 21.85], [8.712, 3.658, 16.179], [0.657, 7.817, 23.347], [8.34, 4.313, 23.388], [-0.379, 6.866, 14.583], [9.787, 7.816, 21.872], [8.691, 0.311, 16.268], [9.227, 1.852, 14.5], [9.925, 7.858, 19.827], [0.657, 0.818, 23.347], [8.343, 0.813, 23.388], [7.794, 1.947, 17.942], [8.671, 6.066, 21.578], [3.1, 4.318, 23.385], [2.192, 9.219, 17.467], [3.954, 2.211, 14.775], [7.408, 1.452, 13.047], [0.079, 2.842, 15.623], [3.045, -0.203, 14.006], [2.251, 7.225, 14.661], [10.184, 9.498, 17.83], [7.418, 6.391, 14.301], [6.938, 3.946, 19.095], [6.483, 4.928, 13.39], [9.408, -0.138, 14.584], [8.467, 5.855, 18.458], [3.206, 7.784, 12.287], [0.032, 6.945, 17.427], [4.156, 6.115, 16.167], [5.446, 9.059, 13.243], [2.626, 2.083, 12.584], [7.806, 9.914, 18.819], [0.994, 5.682, 13.736], [5.648, 9.752, 17.122], [0.852, 4.35, 15.191], [9.053, 0.509, 18.239], [10.176, 4.624, 12.638], [3.616, 8.547, 13.837], [5.206, 6.081, 17.663]]}, "run_times": ["melt and quench of 2 cells with the learned potential PET-MAD, 64 runs (168 atoms): 2,200 to 5,316 s each on 4 vCPUs (AMD EPYC, Intel Xeon).", "r²SCAN relaxation, 128 runs (168 atoms): 105 to 1,274 s each on 16 vCPUs (AMD EPYC, Intel Xeon).", "HSE06 single point, 4 runs (168 atoms): 670 to 1,073 s each on 16 vCPUs (AMD EPYC, Intel Xeon)."]}